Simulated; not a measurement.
{"formula": "Cr2MnGaN", "space_group": "Pmm2", "property": "orbital make-up of the electronic states", "method": {"name": "r²SCAN, with Löwdin's projections of the states", "program": "our DFT code", "known_error": "In our tests on 61 crystals, our DFT code and VASP agreed within 0.05 eV on a centre and 1 point on a share nine times in ten, but another choice of orbitals often changes a share by 10 to 60% of itself, and typically moves a centre by 0.1 eV, or by 0.3 for an early metal's d and 0.7 for a metal's p."}, "notes": ["Our DFT code projects the states on free atoms' orbitals, made orthogonal by Löwdin's method, and our own script averages over energy, so counts and shares are approximate.", "A shell's centre is the mean energy of the middle 80% of its filled states, over all its element's atoms, and its marks are the means around their 10% and 90% points. Its count includes its share of the bonds, so a formally empty shell has one too.", "What a shell has below the lowest energy that is counted, as in the 2s bands of N, O and F, is left out, so its count can be short.", "Energies are from the Fermi level, and states are counted down to −12 eV, or −17 for Ga 4s. A shell may have gaps between its marks, so its centre is a mean and needn't be a level. Weight in a distant band can pull a mark far out, and the centre too.", "Densities of states are of both spins, and are converged to about 5%, except beside narrow peaks and in dips. Those at the Fermi level are averaged over about 0.1 eV, so beside a steep edge they take in its tail.", "The rest of the states lies in shells that aren't named, such as most elements' outer s, or in no orbital, as between the atoms. Most metals' empty p shells aren't projected on, so their neighbours' counts and shares take in part of that weight.", "The remaining notes are on the crystal's structure and ground state.", "A non-collinear magnetic order, of which none was calculated, may be lower.", "r²SCAN can give a metal moments that are too large, or that the real one lacks, and can choose the wrong order.", "r²SCAN puts the magnetic metals Cr, Fe and Co too low in energy beside many of their compounds, so this crystal's energy above the hull may be too high."], "values": {"filled_shells": {"Cr 3d": {"electrons_per_atom": 4.9, "centre_eV": -2.42, "lower_mark_eV": -5.8, "upper_mark_eV": -0.7}, "Mn 3d": {"electrons_per_atom": 5.5, "centre_eV": -3.22, "lower_mark_eV": -5.8, "upper_mark_eV": -1.1}, "Ga 4s": {"electrons_per_atom": 1.3, "centre_eV": -7.37, "lower_mark_eV": -8.8, "upper_mark_eV": -2.9}, "Ga 4p": {"electrons_per_atom": 2.6, "centre_eV": -3.21, "lower_mark_eV": -6.2, "upper_mark_eV": -0.9}, "N 2p": {"electrons_per_atom": 4.3, "centre_eV": -5.97, "lower_mark_eV": -7.7, "upper_mark_eV": -2.7}}, "states_at_the_fermi_level_per_eV_per_atom": 0.57, "mean_states_per_eV_per_atom_in_ranges_from_the_fermi_level": {"−1.5 to 0 eV": 0.61, "−0.3 to 0 eV": 0.55, "0 to 0.3 eV": 0.5, "0 to 1.5 eV": 0.62}, "shares_at_the_fermi_level_percent": {"Cr 3d": 54, "Mn 3d": 20, "Ga 4p": 13, "Ga 4s": 5, "N 2p": 2, "the rest": 6}, "states_at_the_fermi_level_per_eV_per_atom_of_its_element": {"Cr 3d": 0.77, "Mn 3d": 0.57, "Ga 4s": 0.14, "Ga 4p": 0.38, "N 2p": 0.071}}, "structure": {"cell": {"a": 3.953, "b": 4.005, "c": 3.957}, "sites": [["Cr", "1a", 0, 0, 0], ["Cr", "1b", 0, 0.5, 0.4509], ["Mn", "1c", 0.5, 0, 0.537], ["Ga", "1d", 0.5, 0.5, 0.9971], ["N", "1a", 0, 0, 0.5014]], "relaxed_in": "r²SCAN", "starting_structure": "a calculated one from the Alexandria database"}, "ground_state": {"method": "r²SCAN", "program": "our DFT code", "energy_above_hull_meV_per_atom": 73, "magnetic_order": "antiferromagnetic"}, "notes_on_the_results": {"notes": ["Within 1.5 eV of the Fermi level the density of states, per eV and atom and averaged over about 0.1 eV, is highest (1.13) at the lower end of that range. Within 1.5 eV of the Fermi level it is lowest (0.39) at −0.40 eV.", "The remaining notes are on the crystal's structure and ground state.", "The crystal's relaxation began in space group P4/mmm with 5 atoms in the primitive cell, and didn't keep that symmetry."]}, "run_times": {"this_property": ["Our DFT code, r²SCAN single point with density of states (10 atoms, 405 k-points, 2,448-point k-mesh for the density of states, spin-polarised): 33 s on 16 vCPUs (AMD EPYC)."]}}